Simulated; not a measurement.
{"formula": "YSc2Rh4Zn", "space_group": "R-3m", "property": "orbital make-up of the electronic states", "method": {"name": "r²SCAN, with Löwdin's projections of the states", "program": "our DFT code", "known_error": "In our tests on 61 crystals, our DFT code and VASP agreed within 0.05 eV on a centre and 1 point on a share nine times in ten, but another choice of orbitals often changes a share by 10 to 60% of itself, and typically moves a centre by 0.1 eV, or by 0.3 for an early metal's d and 0.7 for a metal's p."}, "notes": ["Our DFT code projects the states on free atoms' orbitals, made orthogonal by Löwdin's method, and our own script averages over energy, so counts and shares are approximate.", "A shell's centre is the mean energy of the middle 80% of its filled states, over all its element's atoms, and its marks are the means around their 10% and 90% points. Its count includes its share of the bonds, so a formally empty shell has one too.", "In our tests against measurement (in arXiv:1505.05245 and arXiv:2007.11150), r²SCAN put the d states of Zn and Cd 1.6 to 3.2 eV too high.", "Energies are from the Fermi level, and states are counted down to −12 eV, or −17 for Y 4d, Sc 3d and Zn 3d. A shell may have gaps between its marks, so its centre is a mean and needn't be a level. Weight in a distant band can pull a mark far out, and the centre too.", "Densities of states are of both spins, and are converged to about 5%, except beside narrow peaks and in dips. Those at the Fermi level are averaged over about 0.1 eV, so beside a steep edge they take in its tail.", "The rest of the states lies in shells that aren't named, such as most elements' outer s, or in no orbital, as between the atoms. Most metals' empty p shells aren't projected on, so their neighbours' counts and shares take in part of that weight.", "The d shells of Y and Sc are wide enough to take in part of the neighbours' states, so their weight in the filled states and at the Fermi level can be too high."], "structure": {"cell": {"a": 4.518, "c": 22.383}, "sites": [["Y", "3a", 0, 0, 0], ["Sc", "6c", 0, 0, 0.2413], ["Rh", "6c", 0, 0, 0.1263], ["Rh", "6c", 0, 0, 0.3803], ["Zn", "3b", 0, 0, 0.5]], "relaxed_in": "r²SCAN", "starting_structure": "a calculated one from the Alexandria database"}, "values": {"filled_shells": {"Y 4d": {"electrons_per_atom": 2.1, "centre_eV": -2.84, "lower_mark_eV": -4.0, "upper_mark_eV": -1.0}, "Sc 3d": {"electrons_per_atom": 1.8, "centre_eV": -2.59, "lower_mark_eV": -4.4, "upper_mark_eV": -0.7}, "Rh 4d": {"electrons_per_atom": 8.5, "centre_eV": -2.55, "lower_mark_eV": -3.9, "upper_mark_eV": -1.4}, "Zn 3d": {"electrons_per_atom": 10.0, "centre_eV": -7.03, "lower_mark_eV": -7.1, "upper_mark_eV": -6.8}}, "states_at_the_fermi_level_per_eV_per_atom": 0.27, "mean_states_per_eV_per_atom_in_ranges_from_the_fermi_level": {"−1.5 to 0 eV": 0.52, "−0.3 to 0 eV": 0.28, "0 to 0.3 eV": 0.26, "0 to 1.5 eV": 0.54}, "shares_at_the_fermi_level_percent": {"Rh 4d": 27, "Sc 3d": 26, "Y 4d": 11, "the rest": 36}, "states_at_the_fermi_level_per_eV_per_atom_of_its_element": {"Y 4d": 0.23, "Sc 3d": 0.28, "Rh 4d": 0.15, "Zn 3d": 0.007}}, "ground_state": {"method": "r²SCAN", "program": "our DFT code", "energy_above_hull_meV_per_atom": 42, "magnetic_order": "none"}, "notes_on_the_results": {"notes": ["Within 1.5 eV of the Fermi level the density of states, per eV and atom and averaged over about 0.1 eV, is highest (1.43) at the lower end of that range. Within 1.5 eV of the Fermi level it is lowest (0.24) at +0.30 eV."]}, "run_times": {"this_property": ["Our DFT code, r²SCAN single point with density of states (8 atoms, 9×9×9 k-mesh, 17×17×17 k-mesh for the density of states): 28 s on 16 vCPUs (AMD EPYC)."]}}